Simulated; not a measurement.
{"formula": "Sr2MgAu3Zn4", "space_group": "P-4m2", "property": "relaxed structure and formation energy", "method": {"name": "r²SCAN", "program": "our DFT code", "known_error": "On alloys and other crystals with few anions or none in our tests, it missed measured formation enthalpies by 0.05 eV per atom and volumes by 1.5% on average. Its competing phases and elements may have used any of our builds. Put on one zero, their energies agreed within 0.13 meV per atom in nine of ten, but about one magnetic run in fifty ended in another state."}, "notes": ["A learned potential took the relaxation's first steps, and DFT finished it. No distortion of lower symmetry was looked for, except any that an order of spins or orbitals brings, so the crystal may be unstable against one.", "The values with spin–orbit coupling rest on a further run, with no atom moved. All the others leave it out. In our tests on six compounds, our DFT code and VASP differed by 0.01 eV per atom on average in the coupling's effect on the formation energy.", "The hull is built from a list of measured and predicted phases of these elements, in the same method. Most of those were relaxed by a learned potential and then loosely by DFT, which in a few left the potential's cell as it was.", "In our tests the cohesive energies of 22 transition metals missed by 0.4 eV per atom on average, and a compound carries its elements' errors in proportion.", "The states at the Fermi level are averaged over about 0.1 eV.", "A label such as Au1 counts that element's sites, in the structure's order.", "The formation energy is relative to fcc Sr (ferromagnetic in r²SCAN, unlike the real metal; the moments lower that metal by about 8 meV per Sr atom), hcp Mg, fcc Au and hcp Zn.", "Our list of phases has no other structure of this formula, so none was compared."], "structure": {"cell": {"a": 4.279, "c": 11.679}, "sites": [["Sr", "2g", 0, 0.5, 0.2597], ["Mg", "1a", 0, 0, 0], ["Au", "1b", 0.5, 0.5, 0], ["Au", "2g", 0, 0.5, 0.6326], ["Zn", "1c", 0.5, 0.5, 0.5], ["Zn", "1d", 0, 0, 0.5], ["Zn", "2g", 0, 0.5, 0.8566]], "relaxed_in": "r²SCAN", "before_relaxation": {"source": "a calculated one from the Alexandria database", "space_group": "P-4m2", "cell": {"a": 4.348, "c": 11.753}, "sites": [["Sr", "2g", 0, 0.5, 0.2597], ["Mg", "1a", 0, 0, 0], ["Au", "1b", 0.5, 0.5, 0], ["Au", "2g", 0, 0.5, 0.6339], ["Zn", "1c", 0.5, 0.5, 0.5], ["Zn", "1d", 0, 0, 0.5], ["Zn", "2g", 0, 0.5, 0.8577]]}}, "values": {"formation_energy_eV_per_atom": -0.488, "energy_above_hull_meV_per_atom": 51, "cohesive_energy_eV_per_atom": 2.63, "band_gap_eV": 0.0, "states_at_fermi_level_per_eV_per_atom": 0.5, "unenhanced_sommerfeld_coefficient_mJ_per_K2_per_mol_of_atoms": 1.18, "density_g_per_cm3": 8.17, "volume_Å3_per_atom": 21.39, "magnetic_order": "none", "formation_energy_with_spin_orbit_eV_per_atom": -0.5, "band_gap_with_spin_orbit_eV": 0.0, "states_at_fermi_level_with_spin_orbit_per_eV_per_atom": 0.5, "dimensions_of_bonding": 3, "is_polar": false, "nearest_neighbours_Å": {"Au–Zn": 2.62, "Mg–Zn": 2.72, "Sr–Au": 3.28}, "neighbours": {"Sr": "6 Au (4 at 3.28 and 2 at 3.71 Å), 8 Zn (4 at 3.32 and 4 at 3.53 Å) and 2 Mg at 3.71 Å", "Mg": "4 Zn at 2.72 Å, 4 Au at 3.03 Å and 4 Sr at 3.71 Å [distorted cuboctahedron]", "Au1": "4 Zn at 2.72 Å, 4 Mg at 3.03 Å and 4 Sr at 3.71 Å [distorted cuboctahedron]", "Au2": "5 Zn (1 at 2.62 and 4 at 2.64 Å) and 4 Sr at 3.28 Å", "Zn1 and Zn2": "4 Au at 2.64 Å, 4 Zn at 3.03 Å and 4 Sr at 3.53 Å [distorted cuboctahedron]", "Zn3": "3 Au (1 at 2.62 and 2 at 2.72 Å), 2 Mg at 2.72 Å and 4 Sr at 3.32 Å"}, "lowest_mixture_of_other_formulas": [{"formula": "SrMgAu2Zn2", "space_group": "P-3m1", "share_of_atoms": 0.6, "formation_energy_eV_per_atom": -0.562, "structure_is_from": "Alexandria"}, {"formula": "SrAuZn", "space_group": "P-6m2", "share_of_atoms": 0.206, "formation_energy_eV_per_atom": -0.617, "structure_is_from": "Alexandria"}, {"formula": "Sr4Zn51", "space_group": "R-3", "share_of_atoms": 0.108, "formation_energy_eV_per_atom": -0.219, "structure_is_from": "the Materials Project"}, {"formula": "Sr3Au4Zn4", "space_group": "Immm", "share_of_atoms": 0.086, "formation_energy_eV_per_atom": -0.598, "structure_is_from": "OQMD"}], "energy_above_that_mixture_meV_per_atom": 51}, "notes_on_the_results": {"notes": ["No lower state came from starting with parallel spins."]}, "run_times": {"relaxation_and_ground_state": ["The learned potential PET-MAD, first guess at the structure, which DFT may not use (10 atoms): 13 s on 4 vCPUs (AMD EPYC).", "Our DFT code, r²SCAN single point, 5 runs (10 atoms): from 8 s (144 k-points, light settings) to 23 s (50 k-points, spin-polarised) on 4 vCPUs (AMD EPYC), summing to 89 s.", "Our DFT code, r²SCAN relaxation, 2 runs (10 atoms, 4 steps): 10 s (196 k-points) and 16 s (384 k-points) on 16 vCPUs (AMD EPYC).", "Our DFT code, r²SCAN single point with band energies (10 atoms, 200 k-points, bands at 121 k-points): 17 s on 16 vCPUs (AMD EPYC).", "Our DFT code, r²SCAN single point with density of states (10 atoms, 147 k-points, 1,176-point k-mesh for the density of states): 14 s on 16 vCPUs (AMD EPYC).", "Our DFT code, r²SCAN+SOC single point with density of states (10 atoms, 147 k-points, 1,176-point k-mesh for the density of states): 60 s on 16 vCPUs (AMD EPYC).", "Together these used 38 vCPU-minutes."]}}